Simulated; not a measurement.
{"formula": "SiC", "space_group": "P3m1", "property": "band gap under pressure", "method": {"name": "r²SCAN, from cells of slightly less and more volume with the shape and atoms relaxed, at 0 K", "program": "our DFT code", "known_error": "In our tests of r²SCAN on nine mostly stiff crystals without moments, the gap's dE/d ln V was on average 1.0 eV from the measured one and its dE/dP 7 meV per GPa, though a soft crystal's error per GPa can be many times that."}, "notes": ["The remaining notes are on the crystal's structure and ground state.", "The gap in r²SCAN is typically 20 to 30% too narrow, by our tests."], "caution": "Some of these results are doubtful; see the notes after them.", "structure": {"cell": {"a": 3.078, "c": 12.593}, "sites": [["Si", "1a", 0, 0, 0], ["Si", "1a", 0, 0, 0.4005], ["Si", "1b", "1/3", "2/3", 0.2001], ["Si", "1b", "1/3", "2/3", 0.6005], ["Si", "1c", "2/3", "1/3", 0.8003], ["C", "1a", 0, 0, 0.15], ["C", "1a", 0, 0, 0.5509], ["C", "1b", "1/3", "2/3", 0.3505], ["C", "1b", "1/3", "2/3", 0.7505], ["C", "1c", "2/3", "1/3", 0.9503]], "relaxed_in": "r²SCAN", "starting_structure": "a calculated one from the Materials Project"}, "values": {"gap_slope_with_pressure_meV_per_GPa": -0.5, "gap_slope_with_log_volume_eV": 0.12, "least_direct_gap_slope_with_log_volume_eV": -0.13, "hydrostatic_bulk_modulus_GPa": 228}, "measured": ["Measured on SiC (B3, F-43m): bulk modulus 211 GPa (derived from elastic constants).", "Measured on SiC (phase not stated): bulk modulus 221 GPa.", "Measured on SiC (β (cubic), F-43m): bulk modulus 224 GPa.", "Measured on SiC (3C, F-43m): pressure slope of the gap -3.4 meV/GPa (from re-analysis of measured pressure data).", "Measured on SiC (3C, F-43m): pressure slope of the gap -4 meV/GPa (indirect gap, initial slope at zero pressure, corrected for TO(X) phonon shift, optical absorption)."], "ground_state": {"method": "r²SCAN", "program": "our DFT code", "energy_above_hull_meV_per_atom": 0, "band_gap_eV": 2.11, "magnetic_order": "none"}, "notes_on_the_results": {"notes": ["With 2% less and more volume (steps of 0.02 in ln V), and the shape and atoms relaxed, the pressure changes by +4.73 and −4.38 GPa, which is a bulk modulus of 228 GPa. Each 1% of volume changes a by 0.33% and c by 0.33%.", "The r²SCAN gap changes by −3 meV when squeezed and by +2 meV when stretched, so dE/d ln V is 0.12 eV and dE/dP is −0.5 meV per GPa.", "The least direct gap changes by +2 meV when squeezed and by −3 meV when stretched, so its dE/d ln V is −0.13 eV and its dE/dP is 0.6 meV per GPa.", "A slope of under 1 eV in the volume is within the method's error, so even its sign is unsure.", "The remaining notes are on the crystal's structure and ground state.", "Another structure of this formula is level with the crystal within the error of its estimate. The estimate rests on a stored DFT result in VASP's r²SCAN, shifted by a fit to the scale of our DFT code's r²SCAN. Only the shift depends on a structure that a learned potential relaxed."]}, "run_times": {"this_property": ["Our DFT code, r²SCAN relaxation in a fixed cell, 5 runs (10 atoms, 432 k-points): from 3 s (1 step) to 20 s (5 steps) on 16 vCPUs (AMD EPYC), summing to 42 s.", "Our DFT code, r²SCAN single point with band energies, 3 runs (10 atoms, bands at 51 k-points): from 6 s (128 k-points) to 9 s (144 k-points) on 4 vCPUs (Intel Xeon), summing to 23 s.", "Together these used 13 vCPU-minutes."]}}